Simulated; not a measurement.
{"material": "amorphous SiO₂/largely crystalline HfO₂ with an oxide layer of 50% Pm and 50% Sm, at 10.9×10¹⁴ cations/cm²", "family": "thinner and thicker dipole layers between amorphous silica and largely crystalline hafnia", "design": {"dopant": "Pm", "codopant": "Sm", "share": 50, "cations": 12}, "added_cations_1e14_per_cm2": {"Pm": 5.44, "Sm": 5.44}, "method": "Learned potentials made this structure. NEP89 quenched the two films, and PET-MAD relaxed them, and then, with every mass set to 25 u, melted the middle of the stack at 5000 K, held it at 3200 K for 4.5 ps, cooled it to 1400 K in 9 ps and then to 100 K, and relaxed it. r²SCAN in our DFT code at 500 eV (PAW, Γ point, dipole correction) then relaxed it for up to 12 steps, towards 0.12 eV/Å. Atoms tagged 0 stayed where the potentials put them, and those tagged 2 moved as one body. The undoped stacks' and crystalline oxides' values were calculated beforehand in our DFT code, with the same PAW files. A threshold shift is the vacuum step of a blank, which is the same stack with a layer of HfO₂, less this stack's. The learned potential is poor for open 4f shells, so it melted La in place of Pm, and only the DFT relaxation tells the two apart. There Pm is trivalent, with its 4f electrons held in the core, so their levels are left out of the gap. The learned potential is poor for open 4f shells, so it melted Y in place of Sm, and only the DFT relaxation tells the two apart. There Sm is trivalent, with its 4f electrons held in the core, so their levels are left out of the gap. The blank's layer has as many cations as this one. What HSE06 adds to the blank is taken from a blank with eight. No cell was tested for whether bonds still join the silica to the hafnia.", "check_against_measurements": "At this dose the method failed its check. With La, Al and Y, mean shifts from the blank were 0.37 V off, where predicting no shift gives 0.29, though the three came out in the measured order. From the stack with no layer, which wasn't the check's zero, they were 0.20 V off. The measured values were interpolated or scaled from other doses, and the other elements and quantities are unchecked at this one. No measured shift was compared for Pm. No measured shift was compared for Sm.", "limits": "There is no silicon channel, gate metal or fixed charge, and the layer was put at the interface by hand. The potentials have no explicit long-range electrostatics. PET-MAD's energies favour large dipoles more than r²SCAN's do, so it probably exaggerates differences between layers. The slab's free faces can set its gap. The melt's height is fixed by an assumed volume for each oxide, which the added thickness mostly repeats.", "note": "This is one small glass. Its step scatters from glass to glass by 0.6 to 1.2 V, depending on the layer, so only the mean of many is a prediction. A state's shares are as our DFT code divides it among the atoms, and another division would give other shares.", "caution": "Some of these results are doubtful; see the notes after them.", "zero_of_the_shifts": "The blank only adds HfO₂ to HfO₂, which should shift nothing, yet its vacuum step lies 0.41 ± 0.05 V from that of the stack with no layer, for an unknown cause. So the zero of these shifts is unsure by about that much, and those from the blank were mostly more negative than the measured ones.", "threshold_shift_of_all_cells_V": {"mean": -0.766, "standard_error": 0.071, "cells": 128, "mean_from_the_stack_with_no_layer": -0.356}, "r2SCAN": {"vacuum_step_hafnia_less_silica_eV": -1.919, "slab_gap_eV": 3.628, "highest_filled_state_shares": {"O": 0.95, "Si": 0.02, "Hf": 0.0, "Pm": 0.03, "Sm": 0.0}, "lowest_empty_state_shares": {"O": 0.53, "Si": 0.01, "Hf": 0.17, "Pm": 0.18, "Sm": 0.11}, "threshold_shift_V": -0.872, "largest_force_left_eV_per_angstrom": 0.067, "dopants": {"Pm": {"effective_coordination_number": 5.28, "oxygen_bond_angstrom": 2.37, "share_of_its_oxygens_on_Si": 0.36, "share_of_its_oxygens_on_Hf": 0.57}, "Sm": {"effective_coordination_number": 5.46, "oxygen_bond_angstrom": 2.31, "share_of_its_oxygens_on_Si": 0.3, "share_of_its_oxygens_on_Hf": 0.59}}, "Si_O_Si_bridges": 41, "oxygens_on_one_Si": 14, "O_O_bonds": 0}, "structure_from_the_learned_potentials": {"cell_angstrom": [10.5, 10.5, 31.0], "elements": "O O O O O O Si O O O O Si O Si O O O O O O Si Si O O O Si O O Si Si O O Si O O O Si Si O O O Si O Si O Si O O O O O Si Si Si O O Si Si O Si O Si O Si O O O Si O O O Si O Hf Hf O O Hf O Hf Hf O O Hf O O Hf O O O O O Hf Hf Hf O O O O O O Hf O Hf O O O Hf O Hf O Hf Hf Hf O O Hf O O O O O O Hf O O O O O O O O Hf O O O Hf Hf O O Hf Hf O O Pm O O Pm Pm Pm O O O O Sm Sm O Sm O Sm O O O Pm O O O Sm O O O Pm Sm O", "tags": "011100101001001010101011100101000010110010110100011001110010010011011101122211221122222221111111222122221222111221111121211112221121122121222111111111111111111111111111111111", "positions_angstrom": [[5.513, 0.102, 5.705], [1.607, 7.64, 11.07], [0.734, 6.215, 13.094], [6.416, 7.005, 10.418], [1.048, 9.253, 6.469], [4.401, 6.578, 8.594], [4.33, 3.2, 9.798], [0.268, 1.223, 5.664], [6.445, 0.231, 10.181], [9.171, 1.807, 7.65], [7.974, 6.078, 5.536], [6.36, 3.822, 11.79], [6.774, 4.021, 6.514], [9.333, 6.546, 8.278], [9.796, 0.866, 10.196], [2.059, 8.61, 8.782], [0.25, 10.274, 12.543], [5.366, 3.629, 8.596], [9.087, 6.525, 9.89], [2.837, 3.448, 9.156], [5.211, 7.621, 9.517], [8.251, 4.642, 6.315], [4.94, 4.08, 11.043], [8.039, 6.777, 12.384], [6.781, 4.01, 15.842], [6.03, 10.327, 8.719], [4.247, 4.987, 6.551], [5.717, 10.336, 12.701], [10.263, 1.562, 8.803], [2.548, 8.71, 10.317], [8.074, 7.434, 7.723], [4.642, 2.486, 6.297], [9.298, 1.867, 6.03], [9.106, 3.44, 5.593], [8.202, 0.039, 12.065], [2.879, 0.58, 6.204], [6.742, 0.598, 11.714], [1.757, 6.193, 11.815], [4.71, 0.629, 8.179], [7.489, 8.835, 5.609], [4.181, 1.745, 10.577], [4.408, 0.924, 6.589], [1.403, 4.951, 10.812], [2.93, 1.154, 11.479], [7.22, 0.104, 7.666], [5.584, 4.318, 14.787], [5.75, 8.758, 8.482], [9.016, 5.047, 7.704], [2.831, 7.26, 6.648], [1.782, 2.311, 11.289], [9.582, 2.119, 12.753], [1.318, 0.357, 6.585], [1.547, 7.996, 7.375], [1.527, 3.473, 10.16], [6.387, 4.418, 13.306], [9.568, 4.748, 15.466], [7.268, 7.373, 6.29], [4.265, 6.544, 6.972], [9.404, 8.689, 17.647], [5.257, 3.793, 6.983], [1.049, 0.831, 8.121], [0.344, 8.116, 17.056], [5.643, 7.14, 6.329], [7.098, 10.354, 6.054], [7.504, 4.63, 10.961], [4.131, 8.279, 10.534], [0.276, 7.023, 7.658], [9.674, 0.766, 11.864], [1.483, 9.34, 17.218], [0.254, 3.067, 9.271], [8.124, 0.929, 5.392], [7.82, 6.234, 10.886], [2.155, 4.625, 21.96], [0.376, 1.898, 25.177], [0.377, 7.153, 25.175], [5.629, 3.052, 25.599], [4.596, 2.975, 14.682], [4.996, 0.822, 14.381], [9.13, 8.303, 25.6], [9.128, 9.738, 24.072], [0.406, 0.722, 21.463], [9.082, 9.943, 21.902], [2.122, 8.301, 25.602], [7.376, 7.155, 25.18], [7.376, 0.649, 23.591], [3.876, 0.649, 23.589], [2.127, 4.487, 24.079], [5.627, 8.302, 25.608], [9.127, 5.861, 25.549], [3.295, 5.18, 19.756], [5.404, 9.334, 15.112], [0.306, 9.978, 19.824], [3.783, 6.08, 21.484], [3.951, 9.129, 16.505], [7.544, 0.827, 21.452], [6.738, 1.131, 15.224], [7.38, 3.375, 23.784], [3.877, 5.9, 23.594], [0.38, 5.892, 23.596], [5.641, 10.353, 21.74], [0.378, 3.366, 23.786], [3.876, 7.151, 25.18], [5.624, 0.611, 25.546], [2.126, 9.736, 24.07], [2.028, 1.949, 21.764], [0.377, 8.616, 23.777], [2.13, 5.859, 25.55], [5.628, 4.492, 24.074], [9.346, 7.084, 21.27], [2.176, 3.35, 20.23], [9.252, 0.392, 15.886], [5.626, 9.74, 24.076], [9.13, 4.49, 24.078], [7.473, 5.97, 21.322], [1.02, 1.857, 15.861], [6.991, 7.637, 20.299], [3.192, 5.463, 17.783], [5.624, 5.186, 21.832], [2.125, 3.048, 25.607], [9.247, 1.953, 21.745], [3.877, 3.374, 23.789], [4.52, 4.13, 17.372], [1.904, 7.124, 21.382], [3.72, 0.819, 21.409], [9.079, 4.63, 21.952], [9.126, 0.608, 25.544], [3.878, 8.623, 23.791], [0.376, 0.642, 23.592], [3.65, 0.623, 15.982], [0.418, 2.114, 19.874], [7.376, 5.901, 23.596], [7.653, 7.839, 14.862], [5.668, 9.126, 19.773], [9.127, 3.05, 25.604], [5.625, 5.86, 25.548], [5.716, 9.203, 17.751], [7.377, 1.905, 25.173], [0.38, 5.882, 21.528], [7.376, 8.623, 23.789], [2.125, 0.606, 25.542], [3.876, 1.901, 25.175], [9.167, 3.338, 20.229], [2.157, 9.953, 21.874], [3.881, 10.211, 19.687], [10.492, 0.909, 17.755], [3.205, 0.943, 13.076], [2.958, 8.546, 14.855], [5.931, 7.642, 13.447], [1.257, 10.336, 14.478], [6.575, 3.519, 18.189], [7.782, 4.93, 19.656], [7.44, 10.237, 19.732], [1.958, 3.537, 18.149], [3.573, 7.402, 17.535], [7.48, 9.588, 16.151], [9.359, 6.518, 14.225], [3.205, 6.147, 12.526], [2.921, 2.784, 16.228], [0.288, 4.706, 19.904], [8.972, 8.702, 19.93], [6.662, 2.224, 11.95], [2.482, 10.231, 10.83], [0.786, 6.823, 17.988], [8.696, 2.525, 14.807], [9.107, 3.059, 18.075], [2.093, 4.989, 16.119], [4.809, 5.762, 14.867], [2.501, 6.464, 14.549], [4.376, 7.719, 20.565], [0.29, 7.724, 15.48], [7.283, 2.383, 20.206], [2.24, 8.59, 19.68], [0.078, 4.678, 17.374], [3.96, 2.42, 20.229]]}, "structure_after_r2SCAN": {"cell_angstrom": [10.5, 10.5, 31.0], "elements": "O O O O O O Si O O O O Si O Si O O O O O O Si Si O O O Si O O Si Si O O Si O O O Si Si O O O Si O Si O Si O O O O O Si Si Si O O Si Si O Si O Si O Si O O O Si O O O Si O Hf Hf O O Hf O Hf Hf O O Hf O O Hf O O O O O Hf Hf Hf O O O O O O Hf O Hf O O O Hf O Hf O Hf Hf Hf O O Hf O O O O O O Hf O O O O O O O O Hf O O O Hf Hf O O Hf Hf O O Pm O O Pm Pm Pm O O O O Sm Sm O Sm O Sm O O O Pm O O O Sm O O O Pm Sm O", "tags": "011100101001001010101011100101000010110010110100011001110010010011011101122211221122222221111111222122221222111221111121211112221121122121222111111111111111111111111111111111", "positions_angstrom": [[5.513, 0.102, 5.705], [1.579, 7.718, 11.064], [0.754, 6.215, 12.981], [6.367, 7.006, 10.376], [1.048, 9.253, 6.469], [4.401, 6.578, 8.594], [4.326, 3.218, 9.795], [0.268, 1.223, 5.664], [6.5, 0.244, 10.151], [9.171, 1.807, 7.65], [7.974, 6.078, 5.536], [6.405, 3.845, 11.696], [6.774, 4.021, 6.514], [9.333, 6.546, 8.278], [9.789, 0.872, 10.187], [2.059, 8.61, 8.782], [0.28, 10.371, 12.535], [5.366, 3.629, 8.596], [9.088, 6.563, 9.882], [2.837, 3.448, 9.156], [5.169, 7.647, 9.506], [8.251, 4.642, 6.315], [4.947, 4.103, 11.032], [7.934, 6.837, 12.284], [6.866, 4.105, 15.691], [6.03, 10.327, 8.719], [4.247, 4.987, 6.551], [5.715, 10.355, 12.607], [10.263, 1.562, 8.803], [2.531, 8.77, 10.309], [8.074, 7.434, 7.723], [4.642, 2.486, 6.297], [9.298, 1.867, 6.03], [9.106, 3.44, 5.593], [8.224, 0.083, 12.085], [2.879, 0.58, 6.204], [6.779, 0.626, 11.671], [1.768, 6.226, 11.701], [4.71, 0.629, 8.179], [7.489, 8.835, 5.609], [4.179, 1.77, 10.581], [4.408, 0.924, 6.589], [1.376, 5.018, 10.68], [2.9, 1.216, 11.455], [7.22, 0.104, 7.666], [5.688, 4.438, 14.622], [5.75, 8.758, 8.482], [9.016, 5.047, 7.704], [2.831, 7.26, 6.648], [1.765, 2.383, 11.281], [9.569, 2.226, 12.661], [1.318, 0.357, 6.585], [1.547, 7.996, 7.375], [1.51, 3.509, 10.116], [6.539, 4.472, 13.187], [9.593, 4.688, 15.288], [7.268, 7.373, 6.29], [4.265, 6.544, 6.972], [9.34, 9.008, 17.355], [5.257, 3.793, 6.983], [1.049, 0.831, 8.121], [0.283, 8.328, 16.929], [5.643, 7.14, 6.329], [7.098, 10.354, 6.054], [7.518, 4.642, 10.817], [4.114, 8.338, 10.523], [0.276, 7.023, 7.658], [9.688, 0.829, 11.854], [1.419, 9.549, 17.014], [0.245, 3.074, 9.241], [8.124, 0.929, 5.392], [7.776, 6.255, 10.801], [2.054, 4.728, 21.743], [0.291, 1.972, 24.93], [0.292, 7.227, 24.928], [5.544, 3.125, 25.352], [4.67, 3.129, 14.489], [5.01, 0.915, 14.239], [9.045, 8.377, 25.353], [9.042, 9.812, 23.825], [0.357, 0.798, 21.209], [9.024, 10.014, 21.658], [2.036, 8.375, 25.355], [7.291, 7.228, 24.934], [7.291, 0.723, 23.344], [3.791, 0.723, 23.342], [2.042, 4.561, 23.832], [5.542, 8.376, 25.361], [9.042, 5.934, 25.302], [3.323, 5.23, 19.623], [5.346, 9.415, 14.95], [0.296, 10.087, 19.561], [3.694, 6.224, 21.279], [3.927, 9.298, 16.383], [7.48, 0.889, 21.198], [6.75, 1.275, 15.056], [7.295, 3.449, 23.537], [3.791, 5.974, 23.347], [0.294, 5.966, 23.349], [5.563, 10.417, 21.502], [0.293, 3.44, 23.54], [3.791, 7.225, 24.933], [5.538, 0.685, 25.299], [2.04, 9.81, 23.823], [1.966, 2.018, 21.559], [0.291, 8.69, 23.53], [2.044, 5.933, 25.303], [5.543, 4.566, 23.828], [9.198, 7.126, 21.164], [2.148, 3.44, 20.058], [9.353, 0.558, 15.584], [5.541, 9.813, 23.829], [9.045, 4.563, 23.831], [7.381, 6.01, 21.078], [1.044, 1.966, 15.821], [6.873, 7.66, 20.057], [3.279, 5.586, 17.682], [5.531, 5.279, 21.613], [2.039, 3.122, 25.36], [9.189, 2.006, 21.491], [3.792, 3.448, 23.542], [4.651, 4.353, 17.214], [1.788, 7.212, 21.072], [3.65, 0.864, 21.155], [8.984, 4.66, 21.706], [9.04, 0.682, 25.297], [3.792, 8.696, 23.544], [0.291, 0.716, 23.345], [3.729, 0.771, 15.893], [0.393, 2.208, 19.627], [7.29, 5.975, 23.349], [7.635, 7.926, 14.714], [5.6, 9.194, 19.557], [9.042, 3.124, 25.357], [5.54, 5.934, 25.301], [5.684, 9.271, 17.562], [7.292, 1.979, 24.926], [0.285, 5.975, 21.292], [7.291, 8.697, 23.542], [2.04, 0.68, 25.296], [3.79, 1.975, 24.928], [9.123, 3.381, 20.0], [2.089, 10.009, 21.618], [3.81, 10.298, 19.398], [10.426, 1.004, 17.546], [3.164, 1.043, 13.062], [2.863, 8.819, 14.729], [5.957, 7.74, 13.328], [1.268, 10.553, 14.448], [6.668, 3.61, 17.949], [7.752, 5.008, 19.375], [7.376, 10.292, 19.507], [2.016, 3.74, 18.01], [3.435, 7.573, 17.43], [7.497, 9.724, 15.965], [9.316, 6.509, 14.079], [3.228, 6.174, 12.373], [2.973, 2.938, 16.064], [0.209, 4.783, 19.69], [8.96, 8.708, 19.662], [6.67, 2.247, 11.886], [2.464, 10.294, 10.806], [0.556, 7.194, 18.098], [8.709, 2.602, 14.684], [9.058, 3.059, 17.84], [2.125, 5.195, 16.054], [4.965, 5.918, 14.656], [2.509, 6.669, 14.43], [4.26, 7.842, 20.346], [0.291, 7.669, 15.455], [7.232, 2.446, 19.951], [2.174, 8.706, 19.447], [0.071, 4.858, 17.239], [3.901, 2.48, 20.022]]}, "notes_on_the_results": {"known_limit": "Where our DFT code holds a lanthanide's 4f shell in the core, it uses pslibrary's PAW files with an added f projector. That projector was set by agreement with VASP, so a repeat in VASP isn't wholly independent. "}, "run_times": ["melt and quench of 2 cells with the learned potential PET-MAD, 64 runs (174 atoms): 3,325 to 5,804 s each on 4 vCPUs (AMD EPYC, Intel Xeon).", "r²SCAN relaxation in our DFT code, 128 runs (174 atoms): 193 to 1,130 s each on 16 vCPUs (AMD EPYC, Intel Xeon).", "HSE06 single point in our DFT code, 4 runs (174 atoms): 570 to 1,102 s each on 16 vCPUs (AMD EPYC, Intel Xeon)."]}